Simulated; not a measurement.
{"formula": "C17H11BrN2", "space_group": "P-1", "property": "relaxed structure and formation energy", "method": {"name": "r²SCAN+rVV10", "program": "dft", "known_error": "On molecular and organic crystals with hydrogen in our tests, none with a Hubbard U, it put 14 formation energies 0.1 eV per atom below their measured enthalpies, and made volumes 5% too small, on average. Its competing phases and elements may have used any of our builds. Put on one zero, their energies agreed within 0.13 meV per atom in nine of ten, but about one magnetic run in fifty ended in another state."}, "notes": ["The hull is built from a list of measured and predicted phases of these elements, in the same method. Most of those were relaxed by a learned potential and then loosely by DFT, which in a few left the potential's cell as it was.", "The formation energy leaves out zero-point energy, which matters with so much hydrogen.", "The cohesive energy is relative to free atoms, and not to free molecules.", "An organic compound can lie far above the hull and still keep, since its bonds change only over high barriers.", "The groups are judged by their atoms' distances, and leave out bonds to metals.", "A label such as C1 counts that element's sites, in the structure's order.", "The formation energy is relative to graphite, H₂ molecules, N₂ molecules and solid Br₂.", "Our list of phases has no other structure of this formula, so none was compared."], "caution": "Some of these results are doubtful; see the notes after them.", "values": {"formation_energy_eV_per_atom": 0.047, "energy_above_hull_meV_per_atom": 252, "cohesive_energy_eV_per_atom": 5.37, "band_gap_eV": 1.78, "gap_is_direct": false, "least_direct_gap_eV": 1.86, "density_g_per_cm3": 1.71, "volume_Å3_per_atom": 10.1, "magnetic_order": "none", "covalent_groups_of_non_metals_per_formula_unit": {"C17H11BrN2": 1}, "dimensions_of_bonding": 0, "is_polar": false, "nearest_neighbours_Å": {"C–H": 1.07, "C–N": 1.32, "C–C": 1.37, "C–Br": 1.9}, "neighbours": {"C1 and C2": "1 H at 1.07 to 1.08 Å, 1 C at 1.37 Å and 1 N at 1.37 to 1.38 Å (C–C–N 106 to 110°)", "C3, C4, C5, C6, C13, C15, C16 and C17": "1 H at 1.08 Å and 2 C at 1.37 to 1.42 Å (C–C–C 120 to 121°)", "C7, C8, C11 and C12": "3 C at 1.40 to 1.44 Å", "C9": "2 C at 1.40 Å and 1 N at 1.43 Å", "C10": "2 C at 1.40 Å (123° apart) and 1 Br at 1.90 Å", "C14": "1 H at 1.08 Å and 2 N at 1.32 and 1.36 Å (N–C–N 111°)", "H1, H2, H3, H4, H5, H6, H7, H8, H9, H10 and H11": "1 C at 1.07 to 1.08 Å", "N1": "3 C (1 at 1.36, 1 at 1.38 and 1 at 1.43 Å)", "N2": "2 C at 1.32 and 1.37 Å (106° apart)", "Br": "1 C at 1.90 Å"}, "lowest_mixture_of_other_formulas": [{"formula": "C", "share_of_atoms": 0.516}, {"formula": "NH4Br", "space_group": "P-43m", "share_of_atoms": 0.194, "formation_energy_eV_per_atom": -0.6, "structure_is_from": "the Materials Project"}, {"formula": "CH4", "space_group": "I-43m", "share_of_atoms": 0.161, "formation_energy_eV_per_atom": -0.258, "structure_is_from": "the Materials Project"}, {"formula": "NH3", "space_group": "P2_13", "share_of_atoms": 0.129, "formation_energy_eV_per_atom": -0.365, "structure_is_from": "the Materials Project"}], "energy_above_that_mixture_meV_per_atom": 252}, "structure": {"cell": {"a": 8.014, "b": 8.763, "c": 9.49, "alpha": 75.79, "beta": 81.91, "gamma": 76.67}, "sites": [["C", "2i", 0.0599, 0.2659, 0.4458], ["C", "2i", 0.0896, 0.1354, 0.5597], ["C", "2i", 0.1507, 0.2055, 0.9601], ["C", "2i", 0.1754, 0.3239, 0.8322], ["C", "2i", 0.175, 0.2268, 0.0931], ["C", "2i", 0.2203, 0.4623, 0.8405], ["C", "2i", 0.2224, 0.369, 0.1062], ["C", "2i", 0.243, 0.492, 0.9764], ["C", "2i", 0.2471, 0.3945, 0.241], ["C", "2i", 0.2834, 0.6343, 0.9909], ["C", "2i", 0.2937, 0.5344, 0.2539], ["C", "2i", 0.3128, 0.659, 0.1248], ["C", "2i", 0.3202, 0.5594, 0.3907], ["C", "2i", 0.3355, 0.1532, 0.441], ["C", "2i", 0.3609, 0.7998, 0.1406], ["C", "2i", 0.3646, 0.6975, 0.4009], ["C", "2i", 0.387, 0.8182, 0.2742], ["H", "2i", -0.0029, 0.0883, 0.6434], ["H", "2i", 0.0544, 0.6491, 0.589], ["H", "2i", 0.1136, 0.0968, 0.9518], ["H", "2i", 0.1594, 0.3032, 0.7273], ["H", "2i", 0.1569, 0.1356, 0.191], ["H", "2i", 0.2424, 0.552, 0.7427], ["H", "2i", 0.3052, 0.4659, 0.4876], ["H", "2i", 0.3824, 0.7156, 0.5064], ["H", "2i", 0.3798, 0.8921, 0.044], ["H", "2i", 0.4276, 0.9249, 0.2831], ["H", "2i", 0.4708, 0.132, 0.404], ["N", "2i", 0.218, 0.2763, 0.37], ["N", "2i", 0.2617, 0.0661, 0.5558], ["Br", "2i", 0.2901, 0.8041, 0.8221]], "relaxed_in": "r²SCAN+rVV10", "before_relaxation": {"source": "a measured one from the Crystallography Open Database", "space_group": "P-1", "cell": {"a": 8.183, "b": 8.847, "c": 9.581, "alpha": 75.35, "beta": 81.62, "gamma": 77.13}, "sites": [["C", "2i", 0.0666, 0.2593, 0.4486], ["C", "2i", 0.0985, 0.1312, 0.5596], ["C", "2i", 0.1494, 0.2059, 0.9631], ["C", "2i", 0.172, 0.324, 0.8366], ["C", "2i", 0.1741, 0.2257, 0.094], ["C", "2i", 0.2162, 0.4609, 0.8427], ["C", "2i", 0.2214, 0.3676, 0.1065], ["C", "2i", 0.2413, 0.4892, 0.978], ["C", "2i", 0.2461, 0.3922, 0.2399], ["C", "2i", 0.2836, 0.6299, 0.9912], ["C", "2i", 0.2927, 0.5313, 0.2525], ["C", "2i", 0.3129, 0.6539, 0.1238], ["C", "2i", 0.3187, 0.5569, 0.388], ["C", "2i", 0.3352, 0.1527, 0.4386], ["C", "2i", 0.3622, 0.7942, 0.1381], ["C", "2i", 0.3633, 0.6936, 0.3968], ["C", "2i", 0.3875, 0.8121, 0.27], ["H", "2i", 0.028, 0.092, 0.627], ["H", "2i", 0.0397, 0.6741, 0.5709], ["H", "2i", 0.1166, 0.1115, 0.9571], ["H", "2i", 0.1561, 0.3076, 0.7457], ["H", "2i", 0.1598, 0.1443, 0.1784], ["H", "2i", 0.2307, 0.5392, 0.7559], ["H", "2i", 0.3047, 0.4771, 0.4739], ["H", "2i", 0.3781, 0.7091, 0.4883], ["H", "2i", 0.3776, 0.8761, 0.0543], ["H", "2i", 0.4218, 0.9055, 0.2767], ["H", "2i", 0.452, 0.1345, 0.4072], ["N", "2i", 0.219, 0.2738, 0.3691], ["N", "2i", 0.267, 0.0647, 0.5537], ["Br", "2i", 0.2922, 0.7977, 0.8233]]}}, "measured": ["Measured at 150 K: a = 8.183 Å, b = 8.847 Å, c = 9.581 Å, α = 75.35°, β = 81.62° and γ = 77.13° (Lee and Lee, Acta Crystallographica E, 2013; COD 2237941). The relaxed volume is 3.9% smaller. In the measured cell, the relaxed fractional coordinates put every atom but H within 0.08 Å of its measured place, and every H within 0.29 Å. A measured place of H is often rough, above all where it was found with X-rays, which hardly see H and put it too near the atom that it is bonded to."], "notes_on_the_results": {"notes": ["DFT reaches this structure both by itself and after a learned potential has taken the relaxation's first steps. No distortion of lower symmetry was looked for, except any that an order of spins or orbitals brings, so the crystal may be unstable against one.", "The strongest bonds, judged by their lengths, form separate C₁₇H₁₁N₂Br groups, and the shortest contact between those is H–H at 2.13 Å. Between atoms other than H it is N–Br at 2.96 Å.", "No moments survive from a start with parallel spins.", "The band gap is indirect, from a point near k = (−0.14, 0.44, 0.26) to the zone-boundary point k = (0, 0, 0.5). The least direct gap lies at the zone-boundary point k = (0, 0.5, 0.5). Here k is in the reciprocal axes of the conventional cell.", "In our tests on crystals of molecules, so narrow a gap in r²SCAN+rVV10 was typically 25 to 40% narrower than HSE06's, which may itself be too narrow."]}, "run_times": {"relaxation_and_ground_state": ["The learned potential PET-MAD, first guess at the structure, which DFT may not use (62 atoms): 45 s on 4 vCPUs (AMD EPYC).", "r²SCAN+rVV10 single point, 2 runs (62 atoms, 18 k-points, spin-polarised): 9 to 32 s each on 16 vCPUs.", "r²SCAN+rVV10 relaxation, 5 runs (62 atoms): from 14 s (12 k-points, 11 steps) to 49 s (80 k-points, 2 steps) on 16 vCPUs, summing to 2.3 min.", "r²SCAN+rVV10 single point with band energies, 2 runs (62 atoms, 18 k-points): 11 s (bands at 52 k-points) and 16 s (bands at 97 k-points) on 16 vCPUs (AMD EPYC).", "Together these used 58 vCPU-minutes."]}}